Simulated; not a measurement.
{"property": "adsorption energy", "adsorbate": "Sn(NMe2)4", "adsorbate_name": "tetrakis(dimethylamido)tin", "adsorbate_formula": "C8H24N4Sn", "surface": "bare Rh(111)", "series": ["Adsorption of the compounds M(NMe2)4 on bare Rh(111), changing the central atom M", "Adsorption of Sn(NMe2)4 on the close-packed faces of bare metals, changing the metal"], "definition": "The energy of the slab with one adsorbate, less those of the relaxed clean slab and the free adsorbate, so that a negative one means binding. It has no zero-point, thermal or spin–orbit term.", "method": "Plane-wave PAW DFT, with a dipole correction and Gaussian smearing of 0.2 eV, extrapolated to none. r²SCAN+rVV10 relaxed the slabs at a cutoff of 570 eV with a shifted 2×2 mesh, and their energies are single points with a Γ-centred 3×3 mesh. rev-vdW-DF2 and vdW-DF2 each relaxed the lowest structure and its references again, with no search of its own (so a looser form may be lower in it) and with the slab scaled to its own lattice, at 510 eV (570 for vdW-DF2). The free adsorbate is in a box, at Γ with 0.01 eV of smearing, relaxed from a conformer that the learned potential OrbMol chose. The DFT code's cutoffs are the middle of a smooth edge, and its single points have its search for lower electronic states. The slab's runs have no spin, though r²SCAN+rVV10 would lower the clean one's free energy at this smearing by 0.10 eV by making it magnetic, which is probably an artefact.", "slab": "The slab was cut from the bulk crystal, with 4 atomic layers. The lowest 2 are held at the bulk's places. Its cell has 64 Rh, and one adsorbate on one side, which is 1.01 per nm².", "search": "The learned potential PET-MAD with D3 and another learned potential proposed poses from 240 starts and 48 further moves. DFT took a few steps in 11 trials, and went on to relax 2. The search was for the whole molecule, and didn't look for its reactions, whose products may lie much lower. Starts were put in contact, so a barrier may lie between the gas and a structure here.", "known_errors": "Against 16 measured energies of NH₃ and small organic molecules on Cu, Ag, Au and Pt, r²SCAN+rVV10 failed our check. It missed them by 0.22 eV on average (31% of their mean), always binding too strongly, and changes between like cases by 0.22 eV (42%). The other methods' errors in the energies were 11% in rev-vdW-DF2, 34% in vdW-DF2 and 55% in RPBE (4 cases). None of those adsorbates had Sn. Against the RPA on its own structures, on Cu, Ru, Mo and TiN, r²SCAN+rVV10 bound molecules more strongly by 0.42 eV on average (44%, in 38 cases), and atoms and radicals by 0.45 eV (12%, in 17). rev-vdW-DF2 did so by 21% and 13%. In 70 random cases, two searches that were at least as thorough as this one differed by over 0.05 eV in five (by up to 1.2 eV, or about 50%), and in a sixth only one of them found a minimum with the molecule whole. So a lower structure is missed in a few per cent or more. In 25 cases, 1.3 to 2 times the area moved the energy by 0.02 eV on average (1%), and 0.19 at most. On ten metallic faces two more held layers moved CO's and O's energies by 0.06 eV on average (2%), and by 0.13 at most.", "doubts": ["Some of these results are doubtful; see the notes after them."], "adsorption_energy_eV": {"r²SCAN+rVV10": -4.47, "rev-vdW-DF2": -3.86, "vdW-DF2": -2.79}, "agreement": "The 3 functionals agree on the sign. They span 1.68 eV, or 38% of r²SCAN+rVV10's value.", "lower_product_from_another_start": {"about": "So in r²SCAN+rVV10 the whole adsorbate is at best metastable. The barrier to this wasn't calculated and may be high, and other products may lie lower.", "binding": "It is split into C6H18N3Sn (bonded to the surface's Rh) and C2H6N (bonded to the surface's Rh). Within the adsorbate 1 Sn–N bond opened.", "energy_from_the_same_zero_eV": {"r²SCAN+rVV10": -5.07, "rev-vdW-DF2": -4.42, "vdW-DF2": -3.24}}, "in_r²SCAN+rVV10": {"geometry": {"about": "A bond here is a distance within 0.4 Å of the sum of two covalent radii, or 0.3 Å with H.", "binding": "Its Sn is bonded to 2 Rh of the surface; 2 of its N are each bonded to 1 Rh of the surface.", "bonds_to_the_surface": {"adsorbate Sn (which had bonds to 4 N) to surface Rh": {"ang": [2.71, 2.71], "bond_index_ICOBI": [0.34, 0.34]}, "adsorbate N (which had bonds to 2 C and 1 Sn) to surface Rh": {"ang": [2.07, 2.08], "bond_index_ICOBI": [0.49, 0.49]}}, "height_of_its_lowest_N_over_the_outermost_Rh_ang": 2.21, "its_most_changed_bonds_free_and_adsorbed_ang": {"Sn–N": [[2.033, 2.44], [2.033, 2.425], [2.033, 2.071], [2.033, 2.071]], "C–H": [[1.098, 1.116], [1.098, 1.112], [1.098, 1.11], [1.091, 1.101]]}, "largest_move_in_the_slab_but_for_H_ang": {"Rh": 0.16}, "shortest_distance_to_its_periodic_images_ang": 2.98}, "parts_of_the_energy_eV": {"straining_the_slab": 0.21, "straining_the_adsorbate": 2.9, "between_its_periodic_images_without_the_slab": -0.09, "joining_the_two_in_those_shapes": -7.49}, "rVV10's_term_within_the_whole_eV": -1.45, "bader_charges_e": {"net_on_the_adsorbate's_atoms": -0.05, "at_its_closest_bonds_before_and_after": {"adsorbate Sn (which had bonds to 4 N)": [2.14, 1.73], "adsorbate N (which had bonds to 2 C and 1 Sn)": [-1.23, -1.06], "surface Rh": [-0.06, -0.18]}}, "dipole_of_the_free_adsorbate_debye": 0.0, "work_function_clean_and_covered_eV": [5.23, 4.09], "d_band_centre_of_the_clean_site_from_the_fermi_level_eV": {"Rh": -1.91}, "structure": {"about": "In Å, from the slab's nearest atom, with z along the outward normal.", "cell_ang": [[10.714, 0.0, 0.0], [-5.357, 9.279, 0.0], [0.0, 0.0, 30.0]], "adsorbate": ["Sn -2.02 -1.18 2.22", "C -3.29 1.47 3.24", "N -2.77 0.17 3.60", "C -3.37 -0.31 4.83", "H -4.39 1.49 3.18", "H -2.91 1.80 2.27", "H -2.99 2.22 3.99", "H -3.18 -1.38 4.97", "H -4.46 -0.15 4.85", "H -2.95 0.22 5.70", "C -4.12 -3.75 2.62", "N -4.11 -2.41 2.07", "C -5.27 -1.69 2.59", "H -4.06 -3.71 3.72", "H -3.27 -4.33 2.26", "H -5.04 -4.29 2.35", "H -6.21 -2.11 2.19", "H -5.32 -1.77 3.68", "H -5.22 -0.63 2.32", "C -0.63 -2.02 4.81", "N -1.25 -2.51 3.60", "C -0.76 -3.82 3.25", "H 0.45 -2.20 4.82", "H -0.81 -0.96 4.94", "H -1.04 -2.54 5.70", "H 0.34 -3.86 3.17", "H -1.15 -4.16 2.29", "H -1.05 -4.57 4.01", "C 0.08 1.40 2.61", "N 0.07 0.05 2.07", "C 1.24 -0.65 2.56", "H 0.05 1.37 3.71", "H -0.79 1.97 2.27", "H 0.99 1.96 2.31", "H 1.32 -0.56 3.65", "H 2.18 -0.23 2.13", "H 1.19 -1.72 2.30"], "nearest_atoms_of_the_slab": ["Rh 0.00 0.00 0.00", "Rh -4.06 -2.36 0.00", "Rh 2.67 -0.02 -0.16", "Rh -6.74 -2.35 -0.16", "Rh -2.69 -4.68 -0.16", "Rh 1.32 2.31 -0.17", "Rh -1.38 2.31 -0.16", "Rh 1.32 -2.36 -0.17", "Rh -5.39 0.00 -0.17", "Rh -5.40 -4.67 -0.17", "Rh -1.36 -2.36 -0.13", "Rh -2.72 -0.01 -0.13", "Rh -4.05 2.30 -0.16", "Rh -0.02 -4.67 -0.16", "Rh -2.71 4.61 -0.16", "Rh -1.36 -6.98 -0.16"]}}, "as_the_other_functionals_relaxed_it": {"rev-vdW-DF2": {"lattice_longer_by_percent": 0.6, "bond_from_its_Sn_to_Rh_ang": 2.74}, "vdW-DF2": {"lattice_longer_by_percent": 4.3, "binding": "2 of its N are each bonded to 1 Rh of the surface; its Sn is bonded to 2 Rh of the surface.", "bond_from_its_N_to_Rh_ang": 2.14}}, "orbital_levels_from_the_vacuum_eV": {"about": "An empty level within 1.2 eV of the vacuum is left out.", "r²SCAN+rVV10": {"free_adsorbate": {"highest_filled": -4.72}}}, "notes_on_the_results": {"doubts": ["It counts as whole, but has 2 Sn–N bonds stretched by over 18%, and so has gone part of the way to a reaction."]}, "runs_below": "They are those on the slab with its adsorbate, and any that ran out of memory. The references' had like inputs, and are left out with their warnings. The first steps were stopped after six on purpose, which the DFT code can call a failure.", "run_times": ["run in the DFT code that needed more memory, 2 runs: 44 to 493 s each on 8 vCPUs (AMD EPYC).", "relaxations with a learned potential, and not DFT (101 atoms): 66 s on one shared H100.", "search for poses with the learned potential PET-MAD-S 1.6.0 and D3 (101 atoms): 1,363 s on 16 vCPUs (Intel Xeon).", "r²SCAN+rVV10 first steps from several poses in the DFT code, 4 runs (101 atoms): 497 to 1,139 s each on 8 vCPUs (AMD EPYC, Intel Xeon).", "r²SCAN+rVV10 relaxation (101 atoms): 415 s on 8 vCPUs (AMD EPYC).", "r²SCAN+rVV10 single point (101 atoms): 1,331 s on 16 vCPUs (Intel Xeon).", "r²SCAN+rVV10 single point (101 atoms): 1,145 s on 8 vCPUs (Intel Xeon).", "rev-vdW-DF2 relaxation, 2 runs (101 atoms): 281 to 365 s each on 8 vCPUs (AMD EPYC).", "rev-vdW-DF2 single point, 2 runs (101 atoms): 105 to 285 s each on 8 vCPUs (AMD EPYC, Intel Xeon).", "vdW-DF2 relaxation, 2 runs (101 atoms): 587 to 874 s each on 8 vCPUs (AMD EPYC, Intel Xeon).", "vdW-DF2 single point, 2 runs (101 atoms): 68 to 113 s each on 16 vCPUs (AMD EPYC, Intel Xeon)."]}